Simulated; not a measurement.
{"property": "capture of carriers at a defect's level", "host": "α-Al₂O₃", "formula": "Al2O3", "space_group": "R-3c", "defect": "Ca on a site of Al next to an interstitial H", "symbol": "Ca_Al–H_i", "level": "(0/-1)", "method": "Every value is calculated by DFT, and not measured, in our plane-wave PAW DFT code. Each is under its method's name: the screened hybrid HSE06; DD-r²SCAN, which is r²SCAN with a share of 1/ε∞ = 0.322 of unscreened exact exchange; the middle-range hybrid HISS; or plain r²SCAN, whose gap is too narrow. The cell has 190 sites, on r²SCAN's lattice, with one mean-value k-point and smooth cutoffs centred on 510 eV (HSE06 and HISS) and 540 eV (DD-r²SCAN and r²SCAN). Each charge's start came from a search of many sites, shapes and spins in r²SCAN and HSE06, on an earlier build. HSE06 relaxed those starts. To find two states that a downhill path joins, one charge's structure is then given the other charge and relaxed. Each method relaxed both states at those spins, and followed each along the line through the minima, with closed shells kept unpolarised. Lower electronic states were searched for at both minima's structures, and not at the other points. The points take a looser SCF tolerance than the default, which moved a test's energy by under 0.2 meV. Where the carrier leaves its orbital on the defect, the difference of the two curves is extended as a straight line. Levels have Kumagai and Oba's correction (Phys. Rev. B 89, 195205), and count from that method's own band edges. The ions beyond the cell are added, as a second vibration that a point charge displaces, to the relaxation energies, Huang–Rhys factors, light, barriers and cross-sections. Cross-sections follow Alkauskas, Yan and Van de Walle (Phys. Rev. B 90, 075202), on each method's anharmonic curves. All take HSE06's electron–phonon coupling with the bands within 26 meV of the edge, uncorrected for the cell's charge, and a point charge's Sommerfeld factor at HSE06's harmonic mean mass. That analysis is by our own code. There is no spin–orbit coupling, dispersion term, vibrational entropy or narrowing of the gap by vibrations.", "lab_check": {"result": "This kind missed most of the marks that were set before it was compared with measurements. Only its levels passed. The figures are HSE06's, mostly for Si, Ge and GaN, and no gate oxide or silicon nitride was checked.", "levels": "Passed in HSE06 and DD-r²SCAN, and missed in the other two. 55 of 57 were found, and missed by 0.13 eV on average (10% of the gap), and by up to 0.67. DD-r²SCAN's missed by 0.13, HISS's by 0.18 and r²SCAN's by 0.28. Differences within a host missed by 0.14 eV, which is 90% of their mean size, though those over 0.2 eV had the right sign in 93% of pairs. The only three in oxides (Ga₂O₃ and ZnO) were all about 0.4 eV too shallow (34 to 71% of their depth). HSE06's gaps of GaN and AlN are 8% too narrow, and the other hybrids' 5 to 16% too wide. Oxides' gaps may be further off.", "relaxation_energies": "Missed. 20 were too large by 0.17 eV on average (53% of the measured mean), as an offset and not a factor, and the other hybrids' were larger still. In GaN about 0.07 eV of that comes from how the measured ones are defined. Changes within a host were good to 28%, and those over 0.1 eV had the right sign in 96% of pairs. Ten phonon energies were 37% too low, largely as they leave out the ions beyond the cell.", "light": "Missed. All 16 energies were too low, by 0.45 eV on average (17%; DD-r²SCAN's missed by 12% and HISS's by 11%) and by up to 1.3 in ZnO, though changes over 0.2 eV within a host all had the right sign. Ten widths in GaN were within 11% on average, but their order was unreliable.", "cross_sections": "Missed badly. 30 of 44 got a value. The 16 that release under three times their relaxation energy were off by a median factor of 10, and by up to 10⁵. The other 14 were off by a median factor of about 6,000, and by up to 10¹⁰ or more, nearly all too low, as were all 7 at attractive centres.", "barriers": "Missed. The cross-sections' own had a value for only 11, which missed by 0.02 eV on average, or as much as their size. Of the 16 classical barriers on the curves, 8 were under 0.1 eV, and the rest were 0.12 to 2.3 eV. So a high barrier or a small cross-section here doesn't show that the real capture is slow."}, "known_error": "A random sample, of 69 levels of 25 defects, was repeated in HSE06 in a cell about twice as large, at one k-point. In gaps over 2 eV the levels moved by 0.3% of the gap on average, the relaxation energies by 1.5% of their mean and the barriers by 5% of theirs. In narrower gaps those were 1.3%, 7% and 27%, the last mostly in a few cases. Cross-sections typically moved under twofold, but at worst by over 10⁵ (in Ge). By the later, fuller set of those repeats, about one in nine distances between the minima, and one in seven Huang–Rhys factors, moved by 10% or more. Searching 26 crossings in all coordinates changed their barriers by about 20% of their mean, and lowered 5 by over 0.1 eV. In a small cell, VASP's HSE06 repeated 172 sums of the two relaxation energies to 0.3% of their mean in the wider gaps, and to 0.5% in the narrower. In one more it ended in another electronic state, and was 55% higher. A barrier that rests on an extended curve is rough. Searching 61 defects again, with three times the random moves, found a lower state at 7 of their 183 stable charges (4%).", "definitions": "Q is the mass-weighted distance along the straight line from the higher charge's minimum (x = 0) to the lower's (x = 1). A charge's relaxation energy is its energy at the other's structure above its own minimum. Its phonon energy is from the cell's curvature along Q about that minimum, and its Huang–Rhys factor counts the phonons in its relaxation. A barrier on the curves is the least classical energy at which the two states meet, with the carrier at its band's edge. Tunnelling or a crossing off the line can make a real activation energy far lower, and a repulsive centre's field adds to it. Marcus's is (released − λ)²/4λ, for the mean relaxation energy λ, where the two are within twofold. A capture is inverted if it releases more than the final charge's relaxation energy. Light's energies are vertical ones, between the level and that band's edge. They're given where they lie in the gap and both charges keep the carrier on the defect, and don't show that it glows. A width is at half height, for a Gaussian. It takes one vibration along the line for all those in the cell, and so is narrower than they would give wherever soft and stiff ones both take part. A cross-section is for direct capture by many phonons alone, into one final structure, and is the coefficient over √(3kT/m), with the density-of-states mass. It leaves out capture through excited or hydrogen-like states, other vibrations, Auger capture and light, so a real one can be far larger. The carrier is taken to be in its band, though many oxides trap holes by themselves. A host's atom between the sites, with an empty site beside it, has sometimes just swung aside by about 1 Å, with its bonds whole. A small v is a vacancy.", "notes_with_values_in_HSE06_unless_they_name_another_method": ["Some of these results are doubtful; see the notes after them."], "band_gap_eV": {"HSE06": 8.11, "DD-r²SCAN": 10.15, "HISS": 9.45, "r²SCAN": 7.15}, "level_above_valence_band_eV": {"HSE06": 6.74, "DD-r²SCAN": 7.77, "HISS": 7.45, "r²SCAN": 5.79}, "distance_between_the_minima_u½Å": {"HSE06": 2.6, "DD-r²SCAN": 2.56, "HISS": 2.57, "r²SCAN": 2.62}, "longest_move_of_an_atom_Å": {"HSE06": 0.94, "DD-r²SCAN": 0.93, "HISS": 0.94, "r²SCAN": 0.93}, "part_of_each_relaxation_energy_from_ions_beyond_the_cell_eV": 0.39, "states": [{"charge": 0, "net_spin_μB": 0, "structure_in_HSE06": "One Ca lies 0.40 Å from a 6-fold site of Al, with 6 O at 2.01 to 2.41 Å and 1 H at 2.11 Å. One H lies between the sites, with 1 O at 0.98 Å. Those two atoms are 2.11 Å apart.", "relaxation_energy_eV": {"HSE06": 4.5, "DD-r²SCAN": 4.86, "HISS": 4.93, "r²SCAN": 4.19}, "phonon_energy_meV": {"HSE06": 142, "DD-r²SCAN": 154, "HISS": 154, "r²SCAN": 135}, "Huang_Rhys_factor": {"HSE06": 33.0, "DD-r²SCAN": 33.0, "HISS": 33.0, "r²SCAN": 32.0}}, {"charge": -1, "net_spin_μB": 1, "structure_in_HSE06": "One Ca lies on a 6-fold site of Al, with 6 O at 2.07 to 2.29 Å. One H lies between the sites, with 2 Al at 1.91 to 1.99 Å and 6 O at 1.97 to 2.15 Å. Those two atoms are 2.70 Å apart.", "relaxation_is_a_rough_one_from_an_extended_curve_in": "HSE06, DD-r²SCAN, HISS and r²SCAN", "relaxation_energy_eV": {"HSE06": 3.62, "DD-r²SCAN": 4.41, "HISS": 4.47, "r²SCAN": 4.0}, "phonon_energy_meV": {"HSE06": 59, "DD-r²SCAN": 61, "HISS": 62, "r²SCAN": 59}, "Huang_Rhys_factor": {"HSE06": 58.0, "DD-r²SCAN": 69.0, "HISS": 70.0, "r²SCAN": 65.0}}], "electron_capture": {"reaction": "Ca_Al–H_i(0) + e⁻ → Ca_Al–H_i(-1)", "centre": "neutral", "energy_released_eV": {"HSE06": 1.37, "DD-r²SCAN": 2.38, "HISS": 1.99, "r²SCAN": 1.36}, "barrier_rests_on_an_extended_curve_in": "HSE06, DD-r²SCAN, HISS and r²SCAN", "Marcus's_barrier_eV": {"HSE06": 0.45, "DD-r²SCAN": 0.27, "HISS": 0.39, "r²SCAN": 0.46}, "absorbed_light_that_frees_the_carrier_eV": {"HSE06": 5.87, "DD-r²SCAN": 7.24, "HISS": 6.92, "r²SCAN": 5.55}, "direct_multiphonon_cross_section_at_300_K_cm²": {"HSE06": 4e-23, "DD-r²SCAN": 1.5e-18, "HISS": 9.7e-21, "r²SCAN": 2.8e-23}, "its_range_among_the_hybrids_in_decades": 4.6, "in_HSE06": {"coupling_eV_per_u½Å": 0.063, "coupling_taken_at": "Ca_Al–H_i(-1)", "Sommerfeld_factor_at_300_K": 1.0, "coefficient_at_300_K_cm³_per_s": 7.5e-16, "cross_section_cm²": {"150 K": 1.1e-23, "450 K": 1.5e-21}, "its_activation_energy_near_300_K_eV": 0.17}}, "hole_capture": {"reaction": "Ca_Al–H_i(-1) + h⁺ → Ca_Al–H_i(0)", "centre": "attractive", "energy_released_eV": {"HSE06": 6.74, "DD-r²SCAN": 7.77, "HISS": 7.45, "r²SCAN": 5.79}, "barrier_on_the_curves_eV": {"HSE06": "not found, as the level stops moving", "DD-r²SCAN": "not found, as the level stops moving", "HISS": "not found, as the level stops moving", "r²SCAN": "not found, as the level stops moving"}, "Marcus's_barrier_eV": {"HSE06": 0.44, "DD-r²SCAN": 0.53, "HISS": 0.4, "r²SCAN": 0.18}, "emitted_light_eV": {"HSE06": 2.24, "DD-r²SCAN": 2.91, "HISS": 2.52, "r²SCAN": 1.6}, "its_width_at_0_K_eV": {"HSE06": 0.68, "DD-r²SCAN": 0.7, "HISS": 0.7, "r²SCAN": 0.66}, "no_cross_section": "The curves give none."}, "agreement_between_methods": {"the_level_lies": {"in the gap's upper half": "HSE06, DD-r²SCAN, HISS and r²SCAN"}, "the_electron's_capture_is": {"not inverted": "HSE06, DD-r²SCAN, HISS and r²SCAN"}, "the_hole's_capture_is": {"inverted": "HSE06, DD-r²SCAN, HISS and r²SCAN"}, "range_of_λ_among_the_hybrids_as_percent_of_its_mean": 14}, "atoms_in_HSE06": {"orbital_that_takes_the_carrier": "By Löwdin's projections at x = 0.5 and one k-point, which can make like atoms differ, it has 48% on H1 (mostly s), 21% on O1 (mostly p) and 7% on O2 (mostly p), and 1% on the half of the atoms that is furthest from the defect.", "bonds_and_near_distances_that_change_most_Å_from_0_to_-1": ["O1–H1 0.983 → 1.999", "Ca1–H1 2.114 → 2.702", "Al3–O1 2.164 → 1.917", "O10–Ca1 2.984 → 3.185", "O12–Ca1 3.019 → 3.210", "O11–Ca1 3.014 → 3.160"], "columns": "atom | place at x = 0, in Å from the defect's middle | move to x = 1, in Å | moments at x = 0 and 1, in μB | Bader charges likewise", "nearest_atoms": ["Ca1 | -0.87 -0.38 0.46 | 0.12 0.05 -0.15 | 0.00 0.01 | 1.53 1.53", "H1 | 0.87 0.38 -0.46 | 0.68 0.59 0.26 | 0.00 0.41 | 0.60 -0.08", "O1 | 0.87 -0.25 -1.21 | -0.09 -0.18 -0.19 | 0.00 0.08 | -1.51 -1.67", "O2 | 0.16 1.38 0.89 | -0.10 0.07 0.11 | 0.00 0.07 | -1.66 -1.67", "O3 | -2.82 -0.44 0.96 | 0.10 -0.01 0.00 | 0.00 0.00 | -1.67 -1.68", "O4 | 0.36 -1.96 0.97 | -0.02 -0.01 -0.01 | 0.00 0.00 | -1.68 -1.68", "Al1 | 1.70 1.12 -2.22 | -0.08 -0.09 0.11 | 0.00 0.07 | 2.58 2.58", "O5 | 2.37 -0.44 0.92 | 0.01 -0.03 0.02 | 0.00 0.07 | -1.72 -1.71", "O6 | -1.55 -1.61 -1.33 | -0.03 -0.03 -0.03 | 0.00 0.00 | -1.69 -1.69", "O7 | 0.92 2.54 -1.29 | -0.04 0.04 0.01 | 0.00 0.06 | -1.72 -1.72", "Al2 | 1.71 -1.80 -0.34 | -0.07 0.06 -0.09 | 0.00 0.01 | 2.59 2.59", "O8 | -1.49 1.01 -1.34 | 0.00 0.03 -0.01 | 0.00 0.00 | -1.69 -1.69", "O9 | 3.29 0.95 -1.27 | 0.03 -0.01 -0.01 | 0.00 0.06 | -1.72 -1.72", "Al3 | -0.84 -0.30 -2.54 | 0.07 -0.04 0.01 | 0.00 0.00 | 2.59 2.59", "O10 | -1.49 -1.79 3.02 | 0.00 -0.01 0.03 | 0.00 0.00 | -1.72 -1.73", "O11 | -2.40 -2.94 0.90 | 0.00 -0.02 0.01 | 0.00 0.00 | -1.72 -1.73", "O12 | -1.66 1.02 3.01 | -0.02 0.02 0.05 | 0.00 0.00 | -1.72 -1.73"]}, "curves_in_HSE06": {"columns": "x | Q in u½Å | the cell's energy in eV above its own minimum, of Ca_Al–H_i(0) | of Ca_Al–H_i(-1). Brackets mark a point that the curve leaves out, as one charge's electrons are changing their state there or before it, and a dash one that wasn't obtained.", "points": ["-0.35 | -0.92 | 2.548 | (4.391)", "-0.26 | -0.68 | 1.397 | (3.243)", "-0.18 | -0.46 | 0.616 | (2.463)", "-0.10 | -0.27 | 0.200 | (2.045)", "0.00 | 0.00 | 0.000 | (1.834)", "0.12 | 0.33 | 0.224 | (1.977)", "0.25 | 0.65 | 0.751 | 1.873", "0.38 | 0.98 | 1.407 | 1.326", "0.50 | 1.30 | 2.078 | 0.815", "0.62 | 1.63 | 2.702 | 0.435", "0.75 | 1.95 | 3.251 | 0.185", "0.88 | 2.28 | 3.717 | 0.045", "1.00 | 2.60 | 4.106 | 0.000", "1.22 | 3.18 | 4.639 | 0.132", "1.47 | 3.83 | 5.103 | 0.605", "1.71 | 4.45 | 5.522 | 1.420", "1.95 | 5.07 | 6.009 | 2.623"]}, "host_crystal": {"primitive_cell_Å": ["-4.7596 0.0000 0.0000", "2.3798 -4.1219 0.0000", "-2.3798 1.3740 4.3321"], "supercell_matrix": [[-2, -3, -1], [0, 2, -1], [3, 0, -1]], "nearest_image_Å": 12.7, "means_over_directions_in_r²SCAN": {"optical_permittivity": 3.1, "static_permittivity": 10.1, "mean_longitudinal_optical_phonon_meV": 108}, "masses_of_one_band_and_valley_in_HSE06": {"electron": {"density_of_states": 0.38, "harmonic_mean": 0.38}, "hole": {"density_of_states": 2.1, "harmonic_mean": 0.9}}}, "notes_on_the_results": {"notes_with_values_in_HSE06_unless_they_name_another_method": ["This Ca_Al–H_i(0) lies 0.12 eV above the lowest that was found at that charge, and so is metastable. The level between the two charges' lowest states is at 6.86 eV from the valence band's edge.", "Ca_Al–H_i(-1) is never the lowest charge (a negative U), by at least 0.91 eV: 0 and -2 are equal at 5.95 eV from the valence band's edge.", "In HSE06, DD-r²SCAN, HISS and r²SCAN the level stops moving along the line before it reaches the valence band. An excited state, which an extended curve may follow, or other motions could still take it there, so this doesn't show that holes are captured slowly.", "In HSE06, DD-r²SCAN, HISS and r²SCAN an atom moves by over 0.6 Å, so one straight vibration describes the change only roughly."]}, "run_times": ["HSE06 relaxation and search for lower electronic states in our DFT code, 4 runs (191 atoms): 21 to 23 s each on one H100.", "HSE06 in our DFT code: both charges' relaxations, the points of both curves, and the searches for lower electronic states (191 atoms): 176 s on one H100.", "HSE06 relaxation of the perfect supercell, and band edges in the primitive cell, in our DFT code (190 atoms): 22 s on one H200.", "HSE06 electron–phonon couplings with the band edges in our DFT code (191 atoms): 80 s on one H100.", "DD-r²SCAN in our DFT code: both charges' relaxations, the points of both curves, and the searches for lower electronic states (191 atoms): 220 s on one H100.", "DD-r²SCAN relaxation of the perfect supercell, and band edges in the primitive cell, in our DFT code (190 atoms): 14 s on one H200.", "HISS in our DFT code: both charges' relaxations, the points of both curves, and the searches for lower electronic states (191 atoms): 237 s on one H100.", "HISS relaxation of the perfect supercell, and band edges in the primitive cell, in our DFT code (190 atoms): 28 s on one H200.", "r²SCAN in our DFT code: both charges' relaxations, the points of both curves, and the searches for lower electronic states (191 atoms): 818 s on 32 vCPUs (Intel Xeon 6975P-C).", "r²SCAN relaxation of the perfect supercell, and band edges in the primitive cell, in our DFT code (190 atoms): 12 s on 32 vCPUs (AMD EPYC)."]}